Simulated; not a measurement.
{"formula": "CaPd6Bi6", "space_group": "Immm", "property": "orbital make-up of the electronic states", "method": {"name": "r²SCAN, with Löwdin's projections of the states", "program": "our DFT code", "known_error": "In our tests on 61 crystals, our DFT code and VASP agreed within 0.05 eV on a centre and 1 point on a share nine times in ten, but another choice of orbitals often changes a share by 10 to 60% of itself, and typically moves a centre by 0.1 eV, or by 0.3 for an early metal's d and 0.7 for a metal's p."}, "notes": ["Our DFT code projects the states on free atoms' orbitals, made orthogonal by Löwdin's method, and our own script averages over energy, so counts and shares are approximate.", "A shell's centre is the mean energy of the middle 80% of its filled states, over all its element's atoms, and its marks are the means around their 10% and 90% points. Its count includes its share of the bonds, so a formally empty shell has one too.", "Energies are from the Fermi level, and states are counted down to −12 eV, or −17 for Bi 6s and Bi 6p. A shell may have gaps between its marks, so its centre is a mean and needn't be a level. Weight in a distant band can pull a mark far out, and the centre too.", "Densities of states are of both spins, and are converged to about 5%, except beside narrow peaks and in dips. Those at the Fermi level are averaged over about 0.1 eV, so beside a steep edge they take in its tail.", "The rest of the states lies in shells that aren't named, such as most elements' outer s, or in no orbital, as between the atoms. Most metals' empty p shells aren't projected on, so their neighbours' counts and shares take in part of that weight.", "The empty d shell of Ca is projected on for the shares, and not for the counts.", "The d shell of Ca is wide enough to take in part of the neighbours' states, so its weight at the Fermi level can be too high.", "These states are calculated without spin–orbit coupling, which would split Bi 6p."], "structure": {"cell": {"a": 5.889, "b": 9.443, "c": 10.277}, "sites": [["Ca", "2a", 0, 0, 0], ["Pd", "4h", 0, 0.2492, 0.5], ["Pd", "8k", 0.25, 0.25, 0.25], ["Bi", "4g", 0, 0.3334, 0], ["Bi", "4i", 0, 0, 0.3326], ["Bi", "4j", 0.5, 0, 0.1647]], "relaxed_in": "r²SCAN", "starting_structure": "a calculated one from the Alexandria database"}, "values": {"filled_shells": {"Pd 4d": {"electrons_per_atom": 9.4, "centre_eV": -2.83, "lower_mark_eV": -4.4, "upper_mark_eV": -1.3}, "Bi 6s": {"electrons_per_atom": 1.8, "centre_eV": -11.12, "lower_mark_eV": -12.7, "upper_mark_eV": -4.5}, "Bi 6p": {"electrons_per_atom": 3.2, "centre_eV": -3.48, "lower_mark_eV": -5.9, "upper_mark_eV": -0.7}}, "states_at_the_fermi_level_per_eV_per_atom": 0.53, "mean_states_per_eV_per_atom_in_ranges_from_the_fermi_level": {"−1.5 to 0 eV": 0.61, "−0.3 to 0 eV": 0.51, "0 to 0.3 eV": 0.46, "0 to 1.5 eV": 0.44}, "shares_at_the_fermi_level_percent": {"Bi 6p": 46, "Pd 4d": 31, "Ca 3d": 7, "Bi 6s": 6, "the rest": 10}, "states_at_the_fermi_level_per_eV_per_atom_of_its_element": {"Ca 3d": 0.46, "Pd 4d": 0.36, "Bi 6s": 0.068, "Bi 6p": 0.53}}, "ground_state": {"method": "r²SCAN", "program": "our DFT code", "energy_above_hull_meV_per_atom": 118, "magnetic_order": "none"}, "notes_on_the_results": {"notes": ["Within 1.5 eV of the Fermi level the density of states, per eV and atom and averaged over about 0.1 eV, is highest (1.11) at −0.90 eV. Within 1.5 eV of the Fermi level it is lowest (0.34) at +1.20 eV."]}, "run_times": {"this_property": ["Our DFT code, r²SCAN single point with density of states, 2 runs (13 atoms, 7×7×7 k-mesh, 13×13×13 k-mesh for the density of states): 1.9 to 2.1 min each on 16 vCPUs (Intel Xeon).", "Of these, the runs added for the analysis of the shells (methods run: r²SCAN) used 30 vCPU-minutes.", "Of these, the runs added for the analysis of the Fermi level (methods run: r²SCAN) used 34 vCPU-minutes.", "A calculation may also rest on runs that weren't added for it."]}}